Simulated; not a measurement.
{"formula": "CsSb2F7", "space_group": "C2/c", "property": "Seebeck coefficient against doping and temperature", "of": {"carriers": "electrons"}, "method": {"name": "Boltzmann equation at a constant relaxation time, on r²SCAN's bands with spin–orbit coupling", "program": "The DFT code and BoltzTraP2 26.3.1", "known_error": "In our only tests with gaps over 1 eV in r²SCAN, on three oxides and TiCoSb, whose gaps reach 2.2 eV, it fell short of all 14 measured coefficients, typically by a third. Our checks add no k-points between the lines that a note describes, so a value can occasionally be off by several times what they show, above all where many bands cross near an edge, as in a supercell."}, "notes": ["Each mass is that of one parabolic band with as many electrons and the same conductivity or Seebeck coefficient.", "While one sign of carrier conducts, the coefficient depends on how the relaxation time changes with energy, and not on its length. The second set of values has scattering in proportion to the density of states, which in doped crystals missed measurements by more, nearly always falling short, and sometimes had the wrong sign.", "The highest power factor is sought among the dopings of 10¹⁷ to 10²¹ per cm³ that give the coefficient the carriers' own sign, and leave the Fermi level within 0.5 eV of the gap.", "Doping only moves the Fermi level in the static crystal's bands, which is crude at 10²¹ per cm³. Phonon drag and polarons are left out, and whether the crystal can be so doped or so heated isn't calculated.", "The remaining notes are on the crystal's structure and ground state.", "The gap of a halide in r²SCAN is typically 25 to 35% too narrow, by our tests."], "caution": "Some of these results are doubtful; see the notes after them.", "values": {"net_doping_per_cm3": [1e+18, 1e+19, 1e+20, 1e+21], "seebeck_coefficient_microvolt_per_K": {"300 K": [-574, -376, -187, -40], "600 K": [-649, -451, -255, -75], "900 K": [-688, -490, -292, -103]}, "seebeck_coefficient_with_scattering_by_density_of_states_microvolt_per_K": {"300 K": [-528, -332, -155, -32], "600 K": [-621, -423, -230, -53], "900 K": [-661, -462, -266, -72]}, "seebeck_coefficient_by_axis_microvolt_per_K": {"best conducting": {"300 K": [-578, -381, -191, -38], "600 K": [-650, -452, -255, -70], "900 K": [-686, -488, -290, -98]}, "second": {"300 K": [-581, -384, -194, -45], "600 K": [-657, -459, -262, -83], "900 K": [-696, -498, -300, -111]}, "third": {"300 K": [-511, -313, -116, 28], "600 K": [-566, -368, -168, 17], "900 K": [-601, -403, -204, -17]}}, "conductivity_over_relaxation_time_1e18_per_ohm_m_s": {"300 K": [0.016, 0.16, 1.5, 13], "600 K": [0.014, 0.14, 1.4, 12], "900 K": [0.013, 0.13, 1.3, 11]}, "conductivity_over_relaxation_time_by_axis_1e18_per_ohm_m_s": {"best conducting": {"300 K": [0.023, 0.23, 2.3, 20], "600 K": [0.022, 0.22, 2.1, 18], "900 K": [0.02, 0.2, 1.9, 16]}, "second": {"300 K": [0.02, 0.2, 2.0, 18], "600 K": [0.019, 0.19, 1.9, 18], "900 K": [0.018, 0.18, 1.8, 16]}, "third": {"300 K": [0.0041, 0.04, 0.31, 0.43], "600 K": [0.0021, 0.02, 0.17, 0.42], "900 K": [0.0013, 0.012, 0.11, 0.39]}}, "fermi_level_above_the_conduction_band_bottom_eV": {"300 K": [-0.11, -0.05, 0.02, 0.19], "600 K": [-0.27, -0.15, -0.02, 0.19], "900 K": [-0.45, -0.27, -0.09, 0.17]}, "conductivity_mass_in_electron_masses": {"300 K": [1.8, 1.8, 1.9, 2.2], "600 K": [2.0, 2.0, 2.0, 2.3], "900 K": [2.2, 2.2, 2.2, 2.6]}, "seebeck_mass_in_electron_masses": {"300 K": [1.9, 1.9, 1.9, 1.3], "600 K": [1.7, 1.7, 1.6, 1.3], "900 K": [1.5, 1.5, 1.5, 1.2]}, "highest_power_factor_over_relaxation_time_1e10_W_per_m_K2_s": {"300 K": 5.5, "600 K": 11, "900 K": 15}, "doping_at_that_power_factor_per_cm3": {"300 K": 2e+20, "600 K": 3e+20, "900 K": 4e+20}, "seebeck_coefficient_at_that_power_factor_microvolt_per_K": {"300 K": -155, "600 K": -169, "900 K": -176}, "gap_of_these_bands_eV": 4.81}, "structure": {"cell": {"a": 19.306, "b": 6.877, "c": 5.516, "beta": 90.44}, "sites": [["Cs", "4c", 0.25, 0.25, 0], ["Sb", "8f", 0.0814, 0.2324, 0.5332], ["F", "4e", 0, 0.9203, 0.25], ["F", "8f", 0.0814, 0.3799, 0.8369], ["F", "8f", 0.1316, 0.0198, 0.6961], ["F", "8f", 0.1777, 0.3317, 0.4955]], "relaxed_in": "r²SCAN", "starting_structure": "a measured one from the Crystallography Open Database"}, "ground_state": {"method": "r²SCAN", "program": "dft", "energy_above_hull_meV_per_atom": 0, "magnetic_order": "none"}, "notes_on_the_results": {"notes": ["The bands have a gap of 4.81 eV, against a gap of 4.84 eV without spin–orbit coupling.", "Within 0.3 eV of their bottom, the conduction bands have minima at Γ (one valley).", "The sums count the calculated bands' states within 1.2 eV of the band edges, with BoltzTraP2's limit on the Fermi function's argument (fd._FD_XMAX) set to 60. For the second set, our script finds the mean squared velocity at each energy in bins of 0.005 meV, on up to eight randomly shifted k-meshes.", "BoltzTraP2 interpolated the bands from 466 k-points that symmetry leaves distinct, and misses further points near the edges by about 1 meV. The crystal's lattice planes lie up to 9.7 Å apart, so each k-point near a band edge was put on a line of 16 across the zone, at right angles to those planes. As a check, the sums were repeated with lines of half as many, and with a Fourier series that is smoother from one line to the next, each time with other random shifts. That changes the given tables of Seebeck coefficients and conductivities by 2% or less, with a coefficient's size taken as at least 86 μV/K and at most 500.", "The values without an axis are for grains of all orientations side by side. In so low a symmetry the axes are the conductivity's principal ones, which are found anew at each doping and temperature. It can conduct under 5% as well along the third as it does at best, so the coefficient there is of little use."]}, "run_times": {"this_property": ["r²SCAN+SOC single point with band energies, 2 runs (20 atoms, 24 k-points): 25 s (bands at 39 k-points) and 34 s (bands at 77 k-points) on 16 vCPUs (AMD EPYC).", "r²SCAN+SOC single point with band energies, 2 runs (20 atoms, 24 k-points, bands at 190 k-points): 80 s to 2.8 min each on 16 vCPUs (Intel Xeon).", "BoltzTraP2, band interpolation and Boltzmann transport, 3 runs (20 atoms, 8 bands): from 13 s (238 irreducible k-points) to 18 s (466 irreducible k-points) on 4 vCPUs (AMD EPYC), summing to 46 s.", "BoltzTraP2, band interpolation and search for valleys (20 atoms, 8 bands, 92 irreducible k-points): 2 s on 4 vCPUs (AMD EPYC).", "Together these used 85 vCPU-minutes."]}}